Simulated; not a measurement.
{"formula": "C10H10LiNO3", "space_group": "C2", "property": "Pockels effect", "method": {"name": "r²SCAN perturbation theory for χ⁽²⁾, the Raman tensors and the Born charges, and r²SCAN+rVV10 finite displacements for the vibrations at Γ, in a clamped cell at 0 K and at low optical frequency", "program": "The DFT code, with our own scripts for combining those by Veithen, Gonze and Ghosez's formula", "known_error": "The error of these figures isn't known, since our tests against measurement counted no such run."}, "notes": ["The groups that contain hydrogen are held in one orientation here. In a real crystal such groups often turn or are disordered, which can average their share of the effect away.", "The remaining notes are on the crystal's structure and ground state.", "The gap in r²SCAN+rVV10 is typically 20 to 30% too narrow, by our tests."], "caution": "Some of these results are doubtful; see the notes after them.", "structure": {"cell": {"a": 14.362, "b": 5.045, "c": 13.557, "beta": 112.73}, "sites": [["Li", "4c", 0.1913, 0.0058, 0.01], ["C", "4c", 0.0045, 0.2224, 0.7492], ["C", "4c", 0.0043, 0.3752, 0.1583], ["C", "4c", 0.0959, 0.5121, 0.9105], ["C", "4c", 0.127, 0.7083, 0.626], ["C", "4c", 0.1297, 0.524, 0.549], ["C", "4c", 0.154, 0.6041, 0.2873], ["C", "4c", 0.1943, 0.6949, 0.7305], ["C", "4c", 0.2018, 0.3278, 0.5792], ["C", "4c", 0.2271, 0.8093, 0.3145], ["C", "4c", 0.2297, 0.9953, 0.2347], ["O", "4c", 0.0952, 0.7571, 0.9217], ["O", "4c", 0.166, 0.9824, 0.138], ["O", "4c", 0.1716, 0.3619, 0.9506], ["N", "4c", 0.0844, 0.5733, 0.1921], ["H", "4c", 0.0219, 0.2341, 0.1064], ["H", "4c", 0.0239, 0.3532, 0.6958], ["H", "4c", 0.0637, 0.0756, 0.7824], ["H", "4c", 0.0652, 0.1162, 0.2963], ["H", "4c", 0.0709, 0.8655, 0.6022], ["H", "4c", 0.075, 0.5366, 0.4675], ["H", "4c", 0.0871, 0.7145, 0.1378], ["H", "4c", 0.1556, 0.4659, 0.3493], ["H", "4c", 0.1926, 0.8372, 0.7898], ["H", "4c", 0.2055, 0.1828, 0.5214]], "relaxed_in": "r²SCAN+rVV10", "starting_structure": "a measured one from the Crystallography Open Database"}, "values": {"largest_r_pm_per_V": null, "largest_n3r_pm_per_V": null, "largest_n3r_over_the_permittivity_along_the_field_pm_per_V": null}, "ground_state": {"method": "r²SCAN+rVV10", "program": "dft", "energy_above_hull_meV_per_atom": 158, "magnetic_order": "none"}, "notes_on_the_results": {"notes": ["This run failed a check, so its figures are only in these notes, as calculated, and aren't given as values. The polar vibrations' springs are so weak, above all that of the one at 36 cm⁻¹, that an error of 0.06 eV/Å² in the force constants could change the result by more than a quarter. That vibration's kinetic energy is 77% C.", "The electrons' response keeps r²SCAN's own gap, which is about 2.3 eV on its k-mesh, though a mesh can miss the band edges. The cell is clamped, as above its acoustic resonances, so the part that a piezoelectric strain adds is left out.", "r in pm/V, with its electrons' and its ions' parts in brackets, and x along a, y along b and z normal to both: r₂₂ = +2.86 (+1.33, +1.54), r₅₂ = +1.56 (+0.48, +1.08), r₄₁ = +1.47 (+0.56, +0.92), r₆₁ = +1.19 (+0.54, +0.65), r₄₃ = +1.13 (+0.88, +0.25), r₃₂ = +1.05 (+0.86, +0.18), and the other independent entries are smaller.", "The largest coefficient for any polarisation of the light and direction of the field is 3.30 pm/V, for light polarised at θ = 58° from z and φ = 67° from x, and a field at θ = 73° from z and φ = 54° from x. The clamped permittivity along that field is 3.91.", "Of that coefficient, taken as positive, the electrons give +1.70 pm/V and the ions +1.60. The ions' largest part comes from the vibration at 146 cm⁻¹ (+0.32 pm/V, with its kinetic energy 47% on C, 30% on O and 13% on H). With the force constants stiffer by an assumed error of 0.06 eV/Å², the largest r would be about 2.77 pm/V. With them as much softer, it could change far more.", "The electrons' refractive index n at low frequency is 1.564 for light polarised at θ = 48° from z and φ = 180° from x; 1.741 along b; 1.799 at θ = 42° from z and φ = 0° from x (x lies along a, and z is normal to a and b). A field E changes the refractive index n by −n³rE/2.", "The product n³r reaches 18.0 pm/V, for about the same light and field as r.", "The ratio of n³r to the clamped permittivity along the field reaches 4.63 pm/V, for about the same light and field as r.", "The remaining notes are on the crystal's structure and ground state.", "Its volume ends 5% smaller than in the measured structure from which it began. The calculation leaves out thermal and zero-point expansion."]}, "run_times": {"this_property": ["r²SCAN DFPT Raman tensors and χ⁽²⁾ with their ground state (50 atoms, 50 k-points, further k-points of its own for the field's response): 3.8 min on 16 vCPUs (Intel Xeon).", "r²SCAN+rVV10 finite-difference Γ-point phonons with their ground state (50 atoms, 36 k-points): 24 min on 16 vCPUs (Intel Xeon).", "r²SCAN DFPT permittivity and Born charges with their ground state (50 atoms, 36 k-points, further k-points of its own for the field's response): 29 s on 16 vCPUs (Intel Xeon).", "Together these used 7.4 vCPU-hours."]}}